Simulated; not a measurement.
{"formula": "BaY2O4", "space_group": "Pnma", "property": "point defect", "of": {"defect": "La on Ba's site"}, "method": {"name": "r²SCAN supercell at one k-point, searched from several starting structures in PBEsol, relaxed in VASP, given its energies by single points in our DFT code, corrected for its size, and set against HSE06's band edges, with VASP's changes of energy in a larger supercell of 168 atoms", "program": "VASP 6.6.1 for the supercells' structures, with our DFT code for their energies, our DFT code for the band edges and the permittivity, and pydefect 0.10.1 for the correction", "known_error": "Twenty donors' levels were 0.15 eV from measured ones on average, but the seven deeper than 0.1 eV were 0.4 off and the worst 1.4; formation energies were 0.5 eV off for Schottky and Frenkel pairs, nearly all in halides, and a like calculation of neutral oxygen vacancies was 0.8 eV off; those tests had no larger supercell. All those tests but the oxygen vacancies' had VASP's energies for the supercells, and not our DFT code's. The cells weren't relaxed again in our DFT code, which would usually change the energies only slightly."}, "notes": ["Charges from +1 to −1 were calculated, in a supercell of 84 atoms whose images lie 10.4 Å apart. There, at one mean-value k-point, away from Γ, VASP relaxed 18 defect structures with PBEsol, and then, with r²SCAN, the best at each charge that the defect held. A relaxation stops, often at its first step in the second functional, once it is predicted to gain under 4 meV more in the first or 8 meV in the second, and that gain is counted. One that runs out of steps may have up to 50 meV left. The size correction (after Kumagai and Oba) uses a static permittivity of 17.5 to 18.7 by axis.", "The remaining notes are on the crystal's structure and ground state.", "The gap in r²SCAN is typically 20 to 30% too narrow, by our tests."], "caution": "Some of these results are doubtful; see the notes after them.", "values": {"host_band_gap_eV": 4.84, "stable_charges": [1, 0], "further_charges_may_be_stable": true, "transition_levels": [{"charges": "+1/0", "above_valence_band_eV": null, "below_conduction_band_eV": null}], "formation_energy_with_fermi_level_at_valence_band_top_eV": {"+1": -3.64, "0": null}, "formation_energy_with_fermi_level_in_mid_gap_eV": -1.22, "growth_for_these_energies": {"favours_the_defect": "most", "chemical_potentials_from_elements_at_0_K_eV": {"La": -0.6, "Ba": 0.0}, "in_equilibrium_with": ["elemental Ba", "solid Y₂O₃ from the Materials Project", "solid La₂O₃ from the Materials Project"]}, "unpaired_electrons": {"+1": 0, "0": 1}}, "structure": {"cell": {"a": 10.412, "b": 3.455, "c": 12.127}, "sites": [["Ba", "4c", 0.2468, 0.25, 0.1491], ["Y", "4c", 0.0735, 0.25, 0.3889], ["Y", "4c", 0.078, 0.25, 0.8911], ["O", "4c", 0.0709, 0.25, 0.5742], ["O", "4c", 0.2906, 0.25, 0.8405], ["O", "4c", 0.384, 0.25, 0.5183], ["O", "4c", 0.4813, 0.25, 0.283]], "relaxed_in": "r²SCAN", "starting_structure": "a calculated one from the Materials Project"}, "ground_state": {"method": "r²SCAN", "program": "our DFT code", "energy_above_hull_meV_per_atom": 0, "magnetic_order": "none"}, "notes_on_the_results": {"notes": ["Aligned by the mean electrostatic potential, HSE06's valence-band top lies 0.76 eV below r²SCAN's, and its conduction-band bottom 0.27 eV above r²SCAN's, whose gap is 3.81 eV with the supercell's settings. Unless it is said below, a deep level stays put while those edges move, so its depth changes by that edge's shift.", "The formation energies and levels are from single points in our DFT code with r²SCAN, at the same k-point, on the structures that VASP relaxed: the perfect cell's and the defect's at charges of +1 and 0, and also as the trapped electron distorts it. The elements' energies are our DFT code's too, as the chemical potentials are. The structures, the spins, the orbitals that decide which states count, the changes in the larger supercell and the relaxation that follows a capture are VASP's. So are r²SCAN's own gap and band edges above.", "With r²SCAN, VASP also relaxed the states that are stable or nearly so in a larger supercell, of 168 atoms whose images lie 14.7 Å apart, and corrected them likewise. That changed their energies by −0.01 eV at +1 and +0.03 eV at 0 with the electron trapped. The results include those changes, while the structures, the relaxation that follows a capture and any other state's energy are the first cell's. Counting from the valence-band top, the first cell alone gave (+1/0) at 4.41 eV. Not all of that is settled.", "It isn't known whether the defect can turn negative.", "At a charge of +1, it has 8 O at 2.48 to 2.85 Å, where Ba had 8 O at 2.71 to 2.93 Å. At a charge of 0 the defect has the localised electron. 51% of its orbital is on one La, with 21% in all on two Ba nearby. The La's 8 bonds to O, of 2.48 to 2.85 Å, change by between −0.05 and +0.15 Å.", "The following capture's numbers are only for information, and aren't settled, since the energy of one of its two charges isn't. At a charge of 0 the defect can capture a hole from the valence-band top, which frees 4.45 eV. The atoms then move, by 1.6 amu^½ Å in mass-weighted distance, and give 0.64 eV to phonons, so the emission peaks at 3.81 eV. Of that relaxation, 0.33 eV is the correction for the cell's size, mostly for the ions' polarisation beyond it. The motion and its forces are only those within the cell. By the forces that set off that motion, the phonons' mean energy is 54 meV, and so the Huang–Rhys factor is 12. That makes the band 0.44 eV wide at half its height in the cold, and 0.50 eV at 300 K. The two states' parabolas cross 5.7 eV up, which is the classical barrier to capture without light. Any error in HSE06's gap passes into these energies.", "Where La has a partly filled d or f shell, its levels are less sure, since r²SCAN misplaces such a shell. At a charge of −1 the extra electrons spread widely from each of the search's usual starting structures that settled in PBEsol, whose conduction band lies too low. So four distorted starting structures were relaxed again at a k-point where that band lies 0.87 eV higher. None gave a settled structure with those electrons localised in the gap. A DX centre isn't ruled out.", "At a charge of 0 the electron settles on La, whose empty 4f levels r²SCAN puts too low, so that charge's energy and levels aren't settled.", "These numbers aren't settled, and are only for information. With the Fermi level at the valence-band top, the formation energy came out at 0.81 eV at a charge of 0. A localised carrier's energy is from an orbital of the distorted cell without it, and moves with its band edge from r²SCAN to HSE06. Counted from the valence-band top, the runs put the level (+1/0) at 4.45 eV.", "O₂ is taken as no richer than at 1000 K and 1 bar, and all else is at 0 K. With the Fermi level less than 3.64 eV above the valence-band top its energy is below zero, so it would form until it had pushed the Fermi level back.", "Only the nearest neighbours are listed, so longer bonds may be left out. HSE06 often makes so wide a gap too narrow, by a few tenths of an eV or, in the widest, by over 2 eV, so levels may lie further from one edge or both than is given, and one just inside the true gap may be missed. The edges' error also passes into the formation energies of charged states, and of those with a shallow or localised carrier.", "Since r²SCAN puts La's 4f levels too low, the charge of 0 may not be stable at all.", "The remaining notes are on the crystal's structure and ground state.", "Learned potentials relaxed some other structures of this formula and put them higher, and DFT didn't calculate them, so one may still be lower."]}, "run_times": {"this_property": ["Our DFT code, r²SCAN single point (28 atoms, 24 k-points): 22 s on 4 vCPUs (Intel Xeon 6975P-C).", "Our DFT code, HSE06 single point with band energies (28 atoms, 12 k-points, bands at 4 k-points): 2.0 min on 16 vCPUs (AMD EPYC).", "Our DFT code, r²SCAN single point with band energies (28 atoms, 48 k-points, bands at 4 k-points): 22 s on 4 vCPUs (Intel Xeon 6975P-C).", "Our DFT code, r²SCAN DFPT Γ-point phonons, permittivity and Born charges with their ground state (28 atoms, 24 k-points, further k-points of its own for the field's response): 56 s on 16 vCPUs (AMD EPYC).", "pydefect, finite-size charge corrections, 26 runs: 2 to 6 s each on 4 vCPUs, summing to 65 s.", "Our DFT code, r²SCAN single point, 4 runs (84 atoms, 1 k-point): from 24 s (charged cell) to 49 s (spin-polarised) on 4 vCPUs (Intel Xeon), summing to 2.3 min.", "Our DFT code, r²SCAN single point with band energies (28 atoms, 48 k-points, bands at 13 k-points): 39 s on 4 vCPUs (Intel Xeon).", "Its runs, timed or not, include those on the perfect crystal, and any on an element, but not those behind its hull of competing phases."]}}